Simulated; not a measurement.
{"formula": "TlAuH2Cl8", "space_group": "P-1", "property": "lattice thermal conductivity", "of": {"temperature_K": 300}, "method": {"name": "the phonons' Boltzmann equation with three-phonon, four-phonon and isotope scattering, and wave-like tunnelling between branches, on forces from r²SCAN+rVV10", "program": "The DFT code, phono3py 4.13 and FourPhonon 1.3, with our own scripts for the force constants", "known_error": "In our tests near 300 K, some in PBEsol, crystals that were too anharmonic for this method or had imaginary modes came out at 0.3 to 4 times the measured value."}, "notes": ["The crystal is taken as perfectly ordered, and any mixing of its elements on one kind of site, as in a solid solution, would usually lower the conductivity, and greatly if their masses differ widely.", "An element's sites are numbered in the order in which the structure lists them.", "Wavevectors q are in the reciprocal axes of the conventional cell.", "The vibrations are calculated without spin–orbit coupling, which can shift them with such heavy atoms.", "The remaining notes are on the crystal's structure and ground state.", "In our tests on compounds of Rh, Ir, Pd, Pt or Au with oxygen or a halogen, the gap in r²SCAN+rVV10 was typically 30 to 50% narrower than HSE06's, which may itself be too wide."], "caution": "Some of these results are doubtful; see the notes after them.", "values": {"conductivity_W_per_m_K": null}, "structure": {"cell": {"a": 6.655, "b": 6.68, "c": 7.605, "alpha": 66.6, "beta": 88.78, "gamma": 73.4}, "sites": [["Tl", "1a", 0, 0, 0], ["Au", "1g", 0, 0.5, 0.5], ["H", "2i", 0.3873, 0.9983, 0.749], ["Cl", "2i", 0.0619, 0.4271, 0.8198], ["Cl", "2i", 0.1398, 0.9675, 0.298], ["Cl", "2i", 0.3431, 0.288, 0.5077], ["Cl", "2i", 0.4096, 0.8086, 0.9096]], "relaxed_in": "r²SCAN+rVV10", "starting_structure": "a calculated one from the Alexandria database"}, "ground_state": {"method": "r²SCAN+rVV10", "program": "dft", "energy_above_hull_meV_per_atom": 10, "magnetic_order": "none"}, "notes_on_the_results": {"notes": ["The conductivity isn't settled, since the calculation gives its phonons a mean width of 15.8% of their frequencies, counting none as over 100%, which is too wide for the method, whose limit is 8%. That width may be the method's error, since the crystal has stiff bonds, with phonons up to 2247 cm⁻¹, and where such bonds swing, as in a molecular ion, this method can overstate four-phonon scattering. Without four-phonon scattering, whose calculated rates are unsure once they are so high, the mean width would be 5.0%. The fitted force constants give no imaginary phonon.", "Much of the heat would pass by tunnelling between modes, which this method overestimates in a crystal of weakly bound layers, chains or molecules. The solution itself came to 0.65 W/(m K), as a mean over directions. That and the figures below may be far off, and count as no values. In our tests, crystals that were too anharmonic mostly came out at 0.4 to 0.9 times their measured conductivities, but CuI at 4 times. The force constants were fitted to the forces in 142 randomly displaced supercells, with Born charges found by perturbation theory with r²SCAN.", "By direction, the solution came to 0.32 W/(m K) along a, 0.54 along b and 0.66 along c, and its principal values are 0.28, 0.33 and 1.35. The lowest lies 31° from b. The lowest isn't settled, since much of it is tunnelling between modes, which this method overestimates across weakly bound layers or chains. The middle principal value, 0.33, may be too high, since 41% of it is tunnelling between modes, which this method overestimates across weakly bound chains or molecules.", "The heat capacity is 1.42 MJ/(m³ K). In displacements as large as classical thermal motion's, the cubic forces are 25% of the harmonic ones. The strongest bonds set that figure, which says little of a loosely held atom. Over all the modes, most of which carry little heat, the phonons' widths are on average 15.8% of their frequencies, and would be 5.0% without four-phonon scattering. Four-phonon collisions make 34% of the scattering of those that carry the heat.", "Half of the heat is carried by phonons below 20 cm⁻¹, and nine tenths below 64, in a spectrum that reaches 2247 and whose widest gap runs from 686 to 2173. Half is carried by free paths of over 5.9 nm, in modes that hold 0.94% of the heat capacity. Half is carried by phonons that are faster than 1.3 km/s, and half by those that live longer than 4.1 ps. These medians follow whichever modes still carry the heat, so more scattering can raise them.", "By frequency, in steps of 20 cm⁻¹ from zero, the shares of the heat are 49, 35, 6, 3, 1 and 2%, with 5% above 120. By branch, counted from the lowest at each wavevector, the first 6 carry 28, 29, 26, 2, 2 and 1%, and the other 30 together 13%.", "These are the 8 modes with the largest shares of the heat on this mesh of 729 wavevectors, each with its number of equivalent wavevectors, its frequency, speed and lifetime, and their joint share: branch 3 at q = (0, 0, 1/9), ×2, 14 cm⁻¹, 2.6 km/s, 12 ps, 2.3%; branch 3 at q = (0, 1/9, 0), ×2, 15 cm⁻¹, 2.4 km/s, 13 ps, 2.3%; branch 1 at q = (1/9, 0, 0), ×2, 4 cm⁻¹, 2.0 km/s, 16 ps, 2.0%; branch 3 at q = (0, 1/9, 1/9), ×2, 14 cm⁻¹, 2.2 km/s, 12 ps, 1.9%; branch 3 at q = (1/9, 0, 0), ×2, 13 cm⁻¹, 2.3 km/s, 9.6 ps, 1.7%; branch 2 at q = (0, 0, 1/9), ×2, 9 cm⁻¹, 1.6 km/s, 20 ps, 1.5%; branch 3 at q = (1/9, 0, −1/9), ×2, 17 cm⁻¹, 2.5 km/s, 7.9 ps, 1.4%; branch 2 at q = (0, 1/9, 0), ×2, 9 cm⁻¹, 1.4 km/s, 22 ps, 1.3%. The modes nearest Γ also stand for the longer waves that the mesh misses, so their shares, and those of the lowest frequencies, depend on the mesh. The four-phonon rates are sampled at random, so the lifetime and share of a mode that is scattered mostly that way can be far off.", "It would be 23% higher without four-phonon scattering, the same with one isotope of each element, and the same by relaxation times, which treat every collision as resisting the flow. Tunnelling between modes gives 66% of it, or 0.43 W/(m K), which is left out of the shares of the heat above. Our own correction for the longest sound waves, which phono3py's mesh samples poorly, gives 4% of the conductivity. In grains of 100 nm, whose walls scatter every phonon, it is 0.63 W/(m K), or 97% as much. That includes 0.43 W/(m K) of tunnelling, which was calculated again with the walls' scattering added to the modes' widths. Of the heat in those grains, tunnelling aside, half is carried below 21 cm⁻¹ and nine tenths below 69, and the lowest three branches carry 80%. Tunnelling isn't calculated again for the mean values without four-phonon scattering and with one isotope of each element, but is held at 0.43 W/(m K).", "By the fitted force constants, the lowest optical mode at Γ is 39 cm⁻¹, with 42% of its kinetic energy on Tl, 29% on Au and 29% on Cl; and the lowest mode of the waves that double the cell, at q = (0, 1/2, 1/2), is 14 cm⁻¹, moving the atoms mostly along a, with 41% of its kinetic energy on Cl (11% on Cl4 and 11% on Cl1), 32% on Tl and 27% on Au. Under 40 cm⁻¹ the fit can be off by tens of cm⁻¹, and can hide a weak instability. A mode can be low because its atoms are heavy, so these shares needn't show which atom is held most loosely.", "At 300 K its phonons are strongly damped. Heat then also shifts their frequencies, which is left out, and can change the value by a third or more. The widths and the four-phonon share may be too high, and the conductivity too low, since the crystal has stiff bonds, with phonons up to 2247 cm⁻¹, and where such bonds swing, as in a molecular ion, this method can overstate four-phonon scattering. Hydrogen's zero-point motion is large, and its effect on the force constants is left out. In our test, r²SCAN gave LiH 1.5 times its measured conductivity, and NaH 3 times a pressed pellet's.", "In its harmonic spectrum, by frozen waves, a mode at Γ or on the zone's boundary is too soft, beside the calculation's noise, to be sure of its frequency or that it's real."]}, "run_times": {"this_property": ["Drawing of randomly displaced supercells: 2 s on 4 vCPUs (Intel Xeon).", "r²SCAN+rVV10 single point, 146 runs: from 7 s (36 atoms, 9 k-points) to 64 s (60 atoms, 9 k-points) on 16 vCPUs (Intel Xeon), summing to 37 min.", "r²SCAN DFPT permittivity and Born charges with their ground state (12 atoms, 48 k-points, further k-points of its own for the field's response): 19 s on 16 vCPUs (AMD EPYC).", "phono3py and FourPhonon, phonon Boltzmann transport with three-phonon scattering and randomly sampled four-phonon processes, after a fit of force constants to given forces (12 atoms, 729 three-phonon q-points): 7.7 min on 16 vCPUs (AMD EPYC).", "Together these used 12 vCPU-hours."]}}